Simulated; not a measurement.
{"formula": "V5Se4", "space_group": "C2/m", "property": "dilute substitutional solute", "of": {"solute": "Te"}, "method": {"name": "r²SCAN supercell, relaxed in a fixed cell and corrected for its strain", "program": "dft", "known_error": "In pure non-magnetic metals, plain r²SCAN missed 22 measured heats of solution by 0.13 eV on average and up to 0.5, 32 changes of volume by 0.6 Å³ and up to 3.8, with transition metals' the worst, and 18 bindings with a vacancy by 0.07 eV and up to 0.2, and all three heats at saturation were 0.3 to 0.7 eV too high; no compound was checked; no magnet was checked in this functional."}, "notes": ["One atom of Te took the place of one of Se or V in an antiferromagnetic supercell of 54 atoms that repeats every 9.8 Å, and the atoms were relaxed in the fixed cell. Each of five unlike sites was calculated.", "An element's sites are numbered in the order in which the structure lists them.", "The remaining notes are on the crystal's structure and ground state.", "r²SCAN can give a metal moments that are too large, or that the real one lacks, and can choose the wrong order.", "r²SCAN's large moments on V made several metals' volumes over 5% too large in our tests."], "caution": "Some of these results are doubtful; see the notes after them.", "values": {"replaces": "Se", "site": ["Se", "4i", 0.0652, 0, 0.339], "heat_of_solution_from_its_element_eV": -1.22, "chemical_potential_of_the_replaced_atom_for_that_heat_from_its_element_eV": -2.12, "heat_of_solution_at_saturation_eV": 0.05, "change_of_volume_Å3_per_solute_atom": 6.0}, "structure": {"cell": {"a": 12.832, "b": 3.817, "c": 9.035, "beta": 131.63}, "sites": [["V", "2a", 0, 0, 0], ["V", "4i", 0.3078, 0, 0.6912], ["V", "4i", 0.4053, 0, 0.0727], ["Se", "4i", 0.0652, 0, 0.339], ["Se", "4i", 0.2628, 0, 0.1903]], "relaxed_in": "r²SCAN", "starting_structure": "a calculated one from the Materials Project"}, "ground_state": {"method": "r²SCAN", "program": "dft", "energy_above_hull_meV_per_atom": 63, "magnetic_order": "antiferromagnetic"}, "notes_on_the_results": {"notes": ["Its heat of solution on Se1 is −1.22 eV, counted from trigonal Te (space group P3_121), so dissolving it gives off heat. By these energies the host lies above a mixture of other phases, and so can't grow in equilibrium. The conditions that those would set stand in for its growth, with a chemical potential, counted from the element at 0 K, of −2.12 eV for Se. The heat would be −1.17 eV on Se2, 3.23 eV on V3, 3.75 eV on V2 and 4.21 eV on V1. At saturation the heat on Se1 is 0.05 eV, with chemical potentials, counted from the elements at 0 K, of −1.27 eV for Te and −2.12 eV for Se, in equilibrium with solid VSe from the Materials Project and solid VTe from the Materials Project. The higher the heat at saturation, the less dissolves. The host lies 63 meV per atom above its competing phases of other formulas, and is taken as level with them for the chemical potentials, which is a convention: setting them by the host and some of those phases could move a heat by many times that much.", "With the Te on Se1, relaxing moves the nearest atoms: 6 V by up to 0.11 Å outwards. The Te ends 0.24 Å off the site, and as nearest neighbours has 6 V at 2.68 to 2.81 Å. By the cell's stress and the host's bulk modulus, each atom of Te would swell the crystal by 6.0 Å³, or 32% of a mean atom's volume. The Te has next to no moment.", "On Se2 the Te would change the volume by +6.4 Å³, and has 6 V at 2.73 to 2.83 Å. On V3 it would change the volume by +23.5 Å³, and has 5 V at 2.53 to 2.90 Å and 5 Se at 3.03 to 3.18 Å. On V2 it would change the volume by +21.7 Å³, and has 4 V at 2.57 to 2.64 Å and 5 Se at 2.97 to 3.13 Å. On V1 it would change the volume by +11.9 Å³, and has 9 V at 2.52 to 3.23 Å and 4 Se at 2.97 Å.", "No site between the atoms was calculated. Each cell was relaxed again after the Te had been pushed 0.3 Å off its place, so that no symmetry could hold it. That lowered the cell's energy by 0.17 eV for the lone Te on V1, and the results above are for that form. A lower form may still have been missed. Zero-point motion and the entropy of vibrations are left out.", "Only the neutral solute was calculated. The host's bands only touch or overlap slightly, so the real crystal may have a gap, and a charged solute may then cost less.", "The remaining notes are on the crystal's structure and ground state.", "The crystal's relaxation began in space group I4/m with 9 atoms in the primitive cell, and didn't keep that symmetry.", "The ground state's bands, in r²SCAN, touch or overlap only slightly, and that functional can close a real gap."]}, "run_times": {"this_property": ["Choice of a supercell: 3 s on 16 vCPUs (AMD EPYC).", "r²SCAN single point (18 atoms, 450 k-points, spin-polarised): 79 s on 16 vCPUs (AMD EPYC).", "r²SCAN single point, 8 runs (spin-polarised): from 71 s (18 atoms, 450 k-points) to 9.7 min (54 atoms, 150 k-points) on 16 vCPUs (AMD EPYC), summing to 46 min.", "r²SCAN relaxation in a fixed cell, 16 runs (54 atoms, 18 k-points, spin-polarised): from 92 s (4 steps) to 4.8 min (8 steps) on 16 vCPUs (AMD EPYC), summing to 45 min.", "Together these used 25 vCPU-hours.", "Its runs, timed or not, include those on the perfect crystal, but not any shared ones behind its elements' energies and its competing phases."]}}